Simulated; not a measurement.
{"formula": "Y2Mn3Si5", "space_group": "P4/mnc", "property": "relaxed structure and formation energy", "method": {"name": "r²SCAN", "program": "dft", "known_error": "On magnetic metals in our tests, it missed measured formation enthalpies by 0.08 eV per atom and volumes by 2% on average. Its competing phases and elements may have used any of our builds. Put on one zero, their energies agreed within 0.13 meV per atom in nine of ten, but about one magnetic run in fifty ended in another state."}, "notes": ["A learned potential took the relaxation's first steps, and DFT finished it. No distortion of lower symmetry was looked for, except any that an order of spins or orbitals brings, so the crystal may be unstable against one.", "The hull is built from a list of measured and predicted phases of these elements, in the same method. Most of those were relaxed by a learned potential and then loosely by DFT, which in a few left the potential's cell as it was.", "In our tests the cohesive energies of 22 transition metals missed by 0.4 eV per atom on average, and a compound carries its elements' errors in proportion.", "The states at the Fermi level are averaged over about 0.1 eV.", "A label such as Mn1 counts that element's sites, in the structure's order.", "The formation energy is relative to hcp Y (ferromagnetic in r²SCAN, unlike the real metal; the moments lower that metal by about 40 meV per Y atom), antiferromagnetic δ-Mn (lower in r²SCAN than its usual form) and diamond Si.", "The relaxed crystal is itself among the listed phases, one from the Materials Project.", "r²SCAN can give a metal moments that are too large, or that the real one lacks, and can choose the wrong order."], "caution": "Some of these results are doubtful; see the notes after them.", "structure": {"cell": {"a": 10.63, "c": 5.506}, "sites": [["Y", "8h", 0.0744, 0.2402, 0], ["Mn", "4d", 0, 0.5, 0.25], ["Mn", "8h", 0.3611, 0.6178, 0], ["Si", "4e", 0, 0, 0.2273], ["Si", "8g", 0.175, 0.675, 0.25], ["Si", "8h", 0.1822, 0.4799, 0]], "relaxed_in": "r²SCAN", "before_relaxation": {"source": "a calculated one from the Materials Project", "space_group": "P4/mnc", "cell": {"a": 10.633, "c": 5.479}, "sites": [["Y", "8h", 0.0752, 0.238, 0], ["Mn", "4d", 0, 0.5, 0.25], ["Mn", "8h", 0.36, 0.6182, 0], ["Si", "4e", 0, 0, 0.2415], ["Si", "8g", 0.1753, 0.6753, 0.25], ["Si", "8h", 0.1844, 0.4785, 0]]}}, "values": {"formation_energy_eV_per_atom": -0.583, "energy_above_hull_meV_per_atom": 0, "cohesive_energy_eV_per_atom": 4.71, "band_gap_eV": 0.0, "states_at_fermi_level_per_eV_per_atom": 0.41, "unenhanced_sommerfeld_coefficient_mJ_per_K2_per_mol_of_atoms": 0.95, "density_g_per_cm3": 5.16, "volume_Å3_per_atom": 15.55, "magnetic_order": "ferrimagnetic", "kind_of_order_is_decided_in_this_method": false, "net_moment_μB_per_formula_unit": 1.75, "dimensions_of_bonding": 3, "is_polar": false, "nearest_neighbours_Å": {"Mn–Si": 2.39, "Y–Si": 2.79}, "neighbours": {"Y": "9 Si at 2.79 to 3.12 Å and 4 Mn (2 at 3.12 and 2 at 3.19 Å)", "Mn1": "6 Si (4 at 2.39 and 2 at 2.63 Å), 2 Mn at 2.75 Å and 4 Y at 3.19 Å", "Mn2": "6 Si at 2.40 to 2.49 Å, 2 Mn at 2.74 Å and 2 Y at 3.12 Å", "Si1": "4 Mn at 2.45 Å, 1 Si at 2.50 Å and 4 Y at 2.95 Å", "Si2": "3 Mn (2 at 2.49 and 1 at 2.63 Å), 4 Si (2 at 2.49 and 2 at 2.75 Å) and 4 Y (2 at 3.08 and 2 at 3.12 Å)", "Si3": "4 Mn (2 at 2.39, 1 at 2.40 and 1 at 2.47 Å), 2 Si at 2.49 Å and 3 Y (1 at 2.79 and 2 at 2.93 Å)"}, "shortest_distances_of_other_pairs_Å": {"Y–Y": 3.78}, "lowest_mixture_of_other_formulas": [{"formula": "YMnSi2", "space_group": "Cmcm", "share_of_atoms": 0.8, "formation_energy_eV_per_atom": -0.645, "structure_is_by_analogy": true}, {"formula": "MnSi", "space_group": "P2_13", "share_of_atoms": 0.2, "formation_energy_eV_per_atom": -0.332, "structure_is_from": "the Materials Project"}], "energy_above_that_mixture_meV_per_atom": -1}, "notes_on_the_results": {"notes": ["Learned potentials relaxed some other structures of this formula and put them higher, and DFT didn't calculate them, so one may still be lower. The nearest is in space group Ibam, and is estimated to lie about 40 meV per atom higher.", "The magnetic order is undecided, since the lowest states are too close to rank with confidence.", "In its magnetic order, a distortion shifts atoms by up to 0.07 Å, which is averaged out in the structure that is given."]}, "run_times": {"relaxation_and_ground_state": ["The learned potential PET-OMat, first guess at the structure, which DFT may not use (40 atoms): 11 s on 4 vCPUs (AMD EPYC).", "r²SCAN single point, 61 runs: from 9 s (40 atoms, 72 k-points, light settings) to 4.6 min (40 atoms, 72 k-points, spin-polarised, light settings) on 16 vCPUs, summing to 66 min.", "r²SCAN relaxation, 11 runs (spin-polarised): from 32 s (40 atoms, 72 k-points, 6 steps) to 4.7 min (40 atoms, 72 k-points, 7 steps) on 16 vCPUs, summing to 22 min.", "r²SCAN single point (40 atoms, 72 k-points, spin-polarised, light settings): 27 min on 32 vCPUs (Intel Xeon).", "r²SCAN single point (40 atoms, 72 k-points, spin-polarised, light settings): 3.7 min on 16 vCPUs (Intel Xeon).", "r²SCAN single point with band energies (40 atoms, 192 k-points, bands at 76 k-points, spin-polarised): 70 s on 16 vCPUs (AMD EPYC).", "Together these used 39 vCPU-hours."]}}